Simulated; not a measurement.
{"formula": "MgInGaSe4", "space_group": "I-4", "property": "band gap under pressure", "method": {"name": "r²SCAN+rVV10, from cells of slightly less and more volume with the shape and atoms relaxed, at 0 K", "program": "dft", "known_error": "In our tests of r²SCAN on nine mostly stiff crystals without moments, the gap's dE/d ln V was on average 1.0 eV from the measured one and its dE/dP 7 meV per GPa, though a soft crystal's error per GPa can be many times that."}, "notes": ["The remaining notes are on the crystal's structure and ground state.", "The gap in r²SCAN+rVV10 is typically 20 to 30% too narrow, by our tests."], "caution": "Some of these results are doubtful; see the notes after them.", "structure": {"cell": {"a": 5.708, "c": 11.333}, "sites": [["Mg", "2a", 0, 0, 0], ["In", "2c", 0, 0.5, 0.25], ["Ga", "2b", 0, 0, 0.5], ["Se", "8g", 0.2142, 0.2604, 0.629]], "relaxed_in": "r²SCAN+rVV10", "starting_structure": "a calculated one, made by putting other elements into a structure from the Materials Project or the Crystallography Open Database and relaxing it with the learned potential PET-OMat"}, "values": {"gap_slope_with_pressure_meV_per_GPa": 25.2, "gap_slope_with_log_volume_eV": -0.94, "least_direct_gap_slope_with_log_volume_eV": -0.94, "hydrostatic_bulk_modulus_GPa": 37.4}, "ground_state": {"method": "r²SCAN+rVV10", "program": "dft", "energy_above_hull_meV_per_atom": 6, "band_gap_eV": 2.06, "magnetic_order": "none"}, "notes_on_the_results": {"notes": ["With 2% less and more volume (steps of 0.02 in ln V), and the shape and atoms relaxed, the pressure changes by +0.78 and −0.71 GPa, which is a bulk modulus of 37.4 GPa. Each 1% of volume changes a by 0.34% and c by 0.33%.", "The r²SCAN+rVV10 gap changes by +16 meV when squeezed and by −21 meV when stretched, so dE/d ln V is −0.94 eV and dE/dP is 25.2 meV per GPa.", "The gap stays direct, so the least direct gap has nearly the same slope.", "A slope of under 1 eV in the volume is within the method's error, so even its sign is unsure."]}, "run_times": {"this_property": ["r²SCAN+rVV10 relaxation in a fixed cell, 7 runs (7 atoms, 200 k-points): from 10 s (2 steps) to 16 s (4 steps) on 16 vCPUs (Intel Xeon), summing to 86 s.", "r²SCAN+rVV10 single point with band energies, 3 runs (7 atoms, 4×4×4 k-mesh, bands at 44 k-points): 14 to 15 s each on 4 vCPUs (Intel Xeon), summing to 44 s.", "Together these used 26 vCPU-minutes."]}}